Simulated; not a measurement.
{"formula": "Ba3Sr5MnTi7O24", "space_group": "Cm", "property": "Bader charges", "method": {"name": "r²SCAN+U (U = 1.7 eV on Mn and 1.4 eV on Ti), with Bader's analysis of the density", "program": "our DFT code", "known_error": "In our tests on over 100 crystals, our DFT code's and VASP's mean charges of an element differed by 0.01 e in the median, and by about 0.3 e at most, in perchlorates, where our DFT code's match a calculation with all the electrons."}, "notes": ["Sites are numbered by element in the order of the structure's list, and are given only where an element's atoms differ by 0.05 e or more.", "A Bader charge is not an oxidation state: in a salt it's usually smaller, and in an alloy it also counts how the atoms share the space.", "Our own script averages the atoms' charges, and gives any maximum of the density on a bond between two like atoms of a non-metal or metalloid to those atoms.", "The remaining notes are on the crystal's structure and ground state.", "In our tests on oxides, the gap in r²SCAN with a U missed measured ones by 0.5 eV on average, and was about as often too wide as too narrow.", "r²SCAN+U can choose the wrong magnetic order, or give one to a crystal that really has none."], "values": {"mean_charges_e": {"Ba": 1.56, "Sr": 1.63, "Mn": 2.01, "Ti": 2.37, "O": -1.31}, "charges_of_unlike_sites_e": {"O1": -1.26, "O2": -1.27, "O3": -1.33, "O4": -1.31, "O5": -1.32, "O6": -1.32, "O7": -1.33, "O8": -1.27, "O9": -1.33, "O10": -1.32, "O11": -1.27, "O12": -1.32, "O13": -1.33, "O14": -1.31}, "mean_basin_volumes_Å3": {"Ba": 20.0, "Sr": 15.5, "Mn": 6.7, "Ti": 6.8, "O": 12.3}}, "structure": {"cell": {"a": 11.121, "b": 11.115, "c": 7.882, "beta": 89.94}, "sites": [["Ba", "2a", 0, 0, 0], ["Ba", "4b", 0.2473, 0.2482, -0.0009], ["Sr", "2a", -0.002, 0, 0.494], ["Sr", "2a", 0.4966, 0, 0.4961], ["Sr", "2a", 0.4945, 0, -0.0036], ["Sr", "4b", 0.2463, 0.2493, 0.4949], ["Mn", "2a", 0.2479, 0, 0.25], ["Ti", "2a", 0.2472, 0, 0.7369], ["Ti", "2a", 0.7447, 0, 0.2476], ["Ti", "2a", 0.7446, 0, 0.7409], ["Ti", "4b", 0.4951, 0.2476, 0.2487], ["Ti", "4b", 0.4957, 0.2492, 0.7409], ["O", "2a", 0.2513, 0, 0.4978], ["O", "2a", 0.253, 0, 0.0093], ["O", "2a", 0.7459, 0, 1.0043], ["O", "2a", 0.7492, 0, 0.5019], ["O", "4b", 0.1232, 0.3761, 0.2581], ["O", "4b", 0.1234, 0.3764, 0.7464], ["O", "4b", 0.1257, 0.125, 0.7431], ["O", "4b", 0.1275, 0.1226, 0.2593], ["O", "4b", 0.3745, 0.3738, 0.2587], ["O", "4b", 0.3748, 0.3739, 0.7448], ["O", "4b", 0.3744, 0.122, 0.2568], ["O", "4b", 0.376, 0.123, 0.7463], ["O", "4b", 0.4991, 0.2461, 1.0038], ["O", "4b", 0.4997, 0.2484, 0.5011]], "relaxed_in": "r²SCAN+U (U = 1.7 eV on Mn and 1.4 eV on Ti)", "starting_structure": "a calculated one from the Materials Project"}, "ground_state": {"method": "r²SCAN+U", "program": "our DFT code", "energy_above_hull_meV_per_atom": 14, "magnetic_order": "antiferromagnetic"}, "run_times": {"this_property": ["Our DFT code, r²SCAN+U single point with Bader charges (80 atoms, 48 k-points, spin-polarised): 6.5 min on 16 vCPUs (AMD EPYC)."]}}